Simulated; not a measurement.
{"formula": "Sr2Pd3Sn2", "space_group": "C2/m", "property": "electric field gradients and quadrupole couplings", "method": {"name": "r²SCAN", "program": "our DFT code", "known_error": "In our tests on 74 crystals, 83 quadrupole couplings of various elements lay typically 10% from the measured ones, and within 25% four times in five, though small ones can be far off."}, "notes": ["The gradients are for atoms at rest. Vzz is the tensor's principal value of largest size. A coupling is the size of eQVzz/h, for the isotope's tabulated quadrupole moment Q (Stone, IAEA, INDC(NDS)-0833, 2021). A site's number counts its element's sites in the structure's order.", "Spin–orbit coupling is left out, which can move the gradients at and beside Sn. In our tests it moved some heavy elements' by next to nothing, and Bi's in Bi₂Se₃ by over half."], "caution": "Some of these results are doubtful; see the notes after them.", "values": {"sites": {"Sr": {"Vzz_1e21_V_per_m2": -5.5, "asymmetry": 0.67, "isotope": "87Sr", "quadrupole_coupling_size_MHz": 40.5, "highest_NQR_line_MHz": 6.51}, "Pd1": {"Vzz_1e21_V_per_m2": -8.79, "asymmetry": 0.25, "Vzz_axis": "towards a neighbouring Pd", "isotope": "105Pd", "quadrupole_coupling_size_MHz": 140, "highest_NQR_line_MHz": 41.6}, "Pd2": {"Vzz_1e21_V_per_m2": 7.61, "asymmetry": 0.79, "Vzz_axis": "at 61° to its shortest bond (to Sn)", "isotope": "105Pd", "quadrupole_coupling_size_MHz": 121, "highest_NQR_line_MHz": 33.2}, "Sn": {"Vzz_1e21_V_per_m2": -6.45, "asymmetry": 0.34}}}, "structure": {"cell": {"a": 11.935, "b": 4.252, "c": 7.442, "beta": 113.92}, "sites": [["Sr", "4i", 0.3731, 0, 0.2508], ["Pd", "2a", 0, 0, 0], ["Pd", "4i", 0.1548, 0, 0.4284], ["Sn", "4i", 0.3558, 0, 0.7863]], "relaxed_in": "r²SCAN", "starting_structure": "a calculated one from the Alexandria database"}, "ground_state": {"method": "r²SCAN", "program": "our DFT code", "energy_above_hull_meV_per_atom": 80, "magnetic_order": "none"}, "notes_on_the_results": {"notes": ["By Löwdin's projections, Pd1's d orbitals hold 9.39 electrons, and dxy + dx²−y² − (dxz + dyz)/2 − dz² is +0.06, with z along the axis of Vzz; Pd2's d orbitals hold 9.41 electrons, and dxy + dx²−y² − (dxz + dyz)/2 − dz² is −0.10, with z along the axis of Vzz. These counts move charge from anions to cations, so they compare only between sites with like neighbours, and to about 0.03 electron. A positive imbalance makes Vzz more positive, but uneven p orbitals, which aren't counted, often outweigh it.", "The gradient at Pd1 and Pd2 is what is left of large parts that cancel. In our repeats of gradients over 0.3 × 10²¹ V/m² that passed our other checks, our DFT code's and VASP's sizes differed by over a quarter at 3 of 36 sites of Pd and 12 of 55 of Pt.", "At Sr and Sn, a coarser mesh of k-points may change the gradient by up to a quarter, or by 0.04 × 10²¹ V/m² where it is small."]}, "run_times": {"this_property": ["Our DFT code, r²SCAN single point with electric field gradients, 2 runs (7 atoms): 18 s (1,215 k-points) and 27 s (2,400 k-points) on 16 vCPUs (AMD EPYC).", "Our DFT code, r²SCAN single point (7 atoms, 525 k-points): 13 s on 16 vCPUs (AMD EPYC).", "Together these used 15 vCPU-minutes."]}}